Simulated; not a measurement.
{"formula": "GaPO4", "space_group": "P3_121", "property": "point defect", "of": {"defect": "S on O's site", "site": ["O", "6c", 0.1343, 0.7259, 0.7951]}, "method": {"name": "r²SCAN supercell at one k-point, searched from several starting structures in PBEsol, relaxed in VASP, given its energies by single points in our DFT code, corrected for its size, and set against HSE06's band edges", "program": "VASP 6.6.1 for the supercells' structures, with our DFT code for their energies, our DFT code for the band edges and the permittivity, and pydefect 0.10.1 for the correction", "known_error": "This sort of defect wasn't checked systematically, but donors' levels deeper than 0.1 eV were 0.4 eV from measured ones on average, and anion vacancies' 0.6 eV; formation energies were 0.5 eV off for Schottky and Frenkel pairs, nearly all in halides, and a like calculation of neutral oxygen vacancies was 0.8 eV off. All those tests but the oxygen vacancies' had VASP's energies for the supercells, and not our DFT code's. The cells weren't relaxed again in our DFT code, which would usually change the energies only slightly. A capture's relaxation and emission peak are more sensitive to that."}, "notes": ["The remaining notes are on the crystal's structure and ground state.", "The gap in r²SCAN is typically 20 to 30% too narrow, by our tests."], "values": {"host_band_gap_eV": 6.68, "stable_charges": [2, 1, 0], "transition_levels": [{"charges": "+2/+1", "above_valence_band_eV": 0.6, "below_conduction_band_eV": 6.08}, {"charges": "+1/0", "above_valence_band_eV": 1.63, "below_conduction_band_eV": 5.06}], "formation_energy_with_fermi_level_at_valence_band_top_eV": {"+2": null, "+1": -0.79, "0": 0.84}, "formation_energy_with_fermi_level_in_mid_gap_eV": 0.84, "growth_for_these_energies": {"favours_the_defect": "most", "chemical_potentials_from_elements_at_0_K_eV": {"S": -0.56, "O": -3.17}, "in_equilibrium_with": ["solid GaP₃O₉ from the Materials Project", "solid Ga₂S₃ from the Materials Project"]}, "unpaired_electrons": {"+2": null, "+1": 1, "0": 0}, "capture_of_a_carrier": {"charge_before": 1, "captures": "electron", "zero_phonon_line_eV": 5.06, "relaxation_energy_eV": 1.1, "mean_phonon_energy_meV": 73, "huang_rhys_factor": null, "classical_barrier_to_nonradiative_capture_eV": null, "emission_peak_if_radiative_eV": 3.96, "emission_width_at_300_K_eV": 0.71}}, "structure": {"cell": {"a": 4.904, "c": 11.082}, "sites": [["Ga", "3a", 0.4561, 0, "1/3"], ["P", "3b", 0.4559, 0, "5/6"], ["O", "6c", 0.0886, 0.6808, 0.2746], ["O", "6c", 0.1343, 0.7259, 0.7951]], "relaxed_in": "r²SCAN", "starting_structure": "a measured one from the Crystallography Open Database"}, "ground_state": {"method": "r²SCAN", "program": "our DFT code", "energy_above_hull_meV_per_atom": 0, "magnetic_order": "none"}, "notes_on_the_results": {"notes": ["Charges from +2 to −2 were calculated, in a supercell of 72 atoms whose images lie 9.8 Å apart. There, at one mean-value k-point, away from Γ, VASP relaxed 17 defect structures with PBEsol, and then, with r²SCAN, the best at each charge that the defect held. A relaxation stops, often at its first step in the second functional, once it is predicted to gain under 4 meV more in the first or 8 meV in the second, and that gain is counted. One that runs out of steps may have up to 50 meV left. The size correction (after Kumagai and Oba) uses a static permittivity of 5.5 to 5.6 by axis. Of two sites it is on the one that is lowest at a charge of 0, by 0.09 eV in PBEsol. Its other charges were started only there, and on another site its levels may differ.", "Aligned by the mean electrostatic potential, HSE06's valence-band top lies 0.86 eV below r²SCAN's, and its conduction-band bottom 0.43 eV above r²SCAN's, whose gap is 5.39 eV with the supercell's settings. Unless it is said below, a deep level stays put while those edges move, so its depth changes by that edge's shift.", "The formation energies and levels are from single points in our DFT code with r²SCAN, at the same k-point, on the structures that VASP relaxed: the perfect cell's and the defect's at charges of +2, +1 and 0. The elements' energies are our DFT code's too, as the chemical potentials are. The structures, the spins, the orbitals that decide which states count and the relaxation that follows a capture are VASP's. So are r²SCAN's own gap and band edges above, and the energy by which the perfect crystal traps a carrier, which therefore compares only roughly with the energies here.", "At a charge of 0, it has 1 P at 2.01 Å and 1 Ga at 2.20 Å, where O had 1 P at 1.53 Å and 1 Ga at 1.83 Å, and lies 0.6 Å off the site. At a charge of +1, with one unpaired electron and 70% of the atoms' spin on one S, it has 1 P at 2.10 Å and 1 Ga at 2.34 Å, where O had 1 P at 1.53 Å and 1 Ga at 1.83 Å, and lies 0.6 Å off the site. At a charge of +2, it has 1 O at 1.73 Å, where O had 1 P at 1.53 Å and 1 Ga at 1.83 Å (of which 1 Ga is now 2.51 Å away and 1 P is now 2.18 Å away), and lies 1.1 Å off the site, and one O atom has moved 0.9 Å towards the defect's site.", "At a charge of +1 the defect can capture an electron from the conduction-band bottom, which frees 5.06 eV. The atoms then move, by 2.5 amu^½ Å in mass-weighted distance, and give 1.10 eV to phonons, so the emission peaks at 3.96 eV. Of that relaxation, 0.40 eV is the correction for the cell's size, mostly for the ions' polarisation beyond it. The motion and its forces are only those within the cell. By the forces that set off that motion, the phonons' mean energy is 73 meV. That makes the band 0.67 eV wide at half its height in the cold, and 0.71 eV at 300 K. The classical barrier to capture and the Huang–Rhys factor are too sensitive to the small forces that were left on the initial structure to be given. Any error in HSE06's gap passes into these energies. Stiff modes rule the phonons' mean energy, so a Huang–Rhys factor made from it would be a lower bound. The electron is taken from its band's edge, though by this method it first traps itself in this crystal, by 0.41 eV, which would lower the zero-phonon line by as much. In our tests in GaN, this method's emission peaks were 0.15 to 0.9 eV too low.", "O₂ is taken as no richer than at 1000 K and 1 bar, and all else is at 0 K. With the Fermi level near enough to the valence-band top its energy is below zero, so it would form until it had pushed the Fermi level back. The supercell's shape and volume were held, and the strain around this S reaches its images, so the formation energies may be too high or too low.", "The size correction reaches 1.5 eV, so the energy at a charge of +2 is less sure. The level (+2/+1) lies inside r²SCAN's own valence band, and would leave the gap if it moved with that edge to HSE06's. By this method, the last hole at a charge of +2 is bound hardly more deeply, if at all, than one that traps itself in the perfect crystal, which gains 0.93 eV with its self-interaction avoided. So it may belong or pass to the host, and that charge may not be stable. An electron that might trap itself beside it wasn't sought. Only the nearest neighbours are listed, so longer bonds may be left out. HSE06 often makes so wide a gap too narrow, by a few tenths of an eV or, in the widest, by over 2 eV, so levels may lie further from one edge or both than is given, and one just inside the true gap may be missed. The edges' error also passes into the formation energies of charged states, and of those with a shallow or localised carrier.", "With two or more holes, this defect may have a lower structure than the search found, since the atoms around it can then bond or move in more ways than were tried. So the values that this is likeliest to change aren't given, and the others are for the structures that were found."]}, "run_times": {"this_property": ["Our DFT code, r²SCAN single point, 5 runs: from 16 s (18 atoms, 50 k-points) to 63 s (72 atoms, 1 k-point, spin-polarised, charged cell) on 4 vCPUs (Intel Xeon), summing to 3.4 min.", "Our DFT code, HSE06 single point with band energies (18 atoms, 36 k-points, bands at 1 k-point): 44 s on 16 vCPUs (AMD EPYC).", "Our DFT code, r²SCAN single point with band energies (18 atoms, 108 k-points, bands at 4 k-points): 16 s on 4 vCPUs (AMD EPYC).", "Our DFT code, r²SCAN DFPT Γ-point phonons, permittivity and Born charges with their ground state (18 atoms, 50 k-points, further k-points of its own for the field's response): 2.3 min on 4 vCPUs (Intel Xeon Platinum 8259CL).", "pydefect, finite-size charge corrections, 16 runs: 2 to 3 s each on 4 vCPUs, summing to 38 s.", "Its runs, timed or not, include those on the perfect crystal, and any on an element, but not those behind its hull of competing phases."]}}